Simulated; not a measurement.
{"formula": "Sr2NiSbO6", "space_group": "I4/m", "property": "magnetic ground state among collinear orders", "method": {"name": "r²SCAN+U (U = 2.4 eV on Ni)", "program": "dft", "known_error": "On oxides and halides with a U in our tests, it told rightly whether a magnet has a net moment or is an antiferromagnet in 158 of 184, missed measured ordered moments by 0.3 μB on average, and gave an order to 10 of 11 that really have none. Its competing phases and elements may have used any of our builds. Put on one zero, their energies agreed within 0.13 meV per atom in nine of ten, but about one magnetic run in fifty ended in another state."}, "notes": ["The moments are spins alone, and a site's is that within a sphere whose radius is about 0.4 of its atom's shortest bond.", "A label such as O2 counts that element's sites, in the structure's order.", "The values with spin–orbit coupling rest on a further run, with no atom moved and the spins started along c. All the others leave it out.", "In our tests on oxides, the gap in r²SCAN with a U missed measured ones by 0.5 eV on average, and was about as often too wide as too narrow."], "caution": "Some of these results are doubtful; see the notes after them.", "structure": {"cell": {"a": 5.434, "c": 8.236}, "sites": [["Sr", "4d", 0, 0.5, 0.25], ["Ni", "2a", 0, 0, 0], ["Sb", "2b", 0, 0, 0.5], ["O", "4e", 0, 0, 0.2621], ["O", "8h", 0.1995, 0.2904, 0]], "relaxed_in": "r²SCAN+U (U = 2.4 eV on Ni)", "starting_structure": "a calculated one from the Alexandria database"}, "values": {"magnetic_order": "ferromagnetic", "kind_of_order_is_decided_in_this_method": true, "net_moment_μB_per_formula_unit": 1.0, "magnetisation_T": 0.096, "site_moments_μB": {"Ni": 1.15, "O2": -0.06}, "with_spin_orbit": {"sizes_of_spin_moments_μB": {"Ni": 1.15}, "net_spin_moment_μB_per_formula_unit": 1.0}, "without_it_on_the_same_k_points": {"sizes_of_spin_moments_μB": {"Ni": 1.15}, "net_spin_moment_μB_per_formula_unit": 1.0}, "list_of_orders": [{"order": "parallel spins", "energy_meV_per_magnetic_atom": 0}, {"order": "spins opposed in 1/4 of the Ni–Ni pairs at 5.43 Å and 1/4 at 5.63 Å", "energy_meV_per_magnetic_atom": 6.0}, {"order": "spins opposed in all of the Ni–Ni pairs at 5.43 Å and half at 5.63 Å", "energy_meV_per_magnetic_atom": 11.3}, {"order": "spins opposed in half of the Ni–Ni pairs at 5.43 Å and half at 5.63 Å", "energy_meV_per_magnetic_atom": 11.9}]}, "ground_state": {"method": "r²SCAN+U", "program": "dft", "energy_above_hull_meV_per_atom": 37}, "notes_on_the_results": {"notes": ["By their coarse meshes of k-points, the list's energies can be several meV off.", "This is the lowest state found from six collinear starts. The list's distances and energies, per Ni, are from rougher runs with fewer k-points, on the structure relaxed from parallel spins. With the two compared states relaxed and with the full k-points, the best other state of short period (spins opposed in all of the pairs at 5.43 Å and half at 5.63 Å) lies 10.1 meV per Ni higher. An order that turns over less often, as with two layers up and two down, or unevenly, as with one spin in four, lies closer to parallel spins, at +5.9 meV per Ni with the full k-points, but isn't counted as the best other state. The gap depends on the magnetic order: on the k-points of the final runs in r²SCAN+U, an order with opposed spins at +10.1 meV per Ni has a gap about 0.3 eV wider than the given order's. The list leaves out further states, from +15.5 up.", "The electrons with a U may settle in several states, and this is the lowest that a search found in this cell."]}}